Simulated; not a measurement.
{"formula": "NiRh2Zn", "space_group": "I-4m2", "property": "optical response and colour of a metal", "method": {"name": "r²SCAN", "program": "dft", "known_error": "In our tests on 21 metals, its reflectance near 633 nm missed the measured one by 4 percentage points in the median, but by 19 to 28 in copper, TiN and AuAl₂, and in an earlier test by 38 in VN."}, "notes": ["The spectrum is that of independent particles, without local fields or spin–orbit coupling. The free electrons' damping isn't calculated, but taken as 0.1 eV. The transitions between bands are smeared by 0.1 eV, and their lifetimes, which would smooth peaks and dips, are left out.", "A reflectance is a flat surface's at normal incidence, and the colour is that of its mirror reflection in daylight. They and ε are means over polarisations. The film is free-standing and has that mean ε, and the sunlight is AM1.5G. The sphere is far smaller than the wavelength, and a value for a range is a mean over photon energy.", "The lowest plasmon is taken as the first energy at which ε₁ rises through zero with an ε₂ under 2, or under 5 if that zero is sharp."], "values": {"unscreened_plasma_energy_of_free_electrons_eV": 3.63, "least_unscreened_plasma_energy_over_polarisations_eV": 2.84, "polarisation_of_plasmon_and_onset": "across c", "lowest_plasmon_eV": null, "interband_onset_eV": null, "reflectance_percent": {"450 nm": 69, "550 nm": 71, "633 nm": 67, "650 nm": 67}, "permittivity_at_633_nm": {"ε1": -9.3, "ε2": 37}, "interband_ε2": {"0.5 eV": 115, "0.75 eV": 78, "1 eV": 63, "1.25 eV": 46, "1.5 eV": 49, "2 eV": 37, "3 eV": 13, "5 eV": 5.4}, "plasmonic_quality_−ε1/ε2_at_633_nm": 0.25, "colour_CIELAB": {"L*": 87, "a*": -1, "b*": 1, "C*": 2}, "sunlight_absorbed_by_an_opaque_piece_percent": 30, "daylight_through_a_10_nm_film_percent": 12, "width_of_hyperbolic_range_eV": 0.0, "absorption_of_a_small_sphere_in_water_um2_per_um3": {"400 to 700 nm": 10, "700 to 1350 nm": 2.8}, "mean_interband_ε2_from_800_to_2500_nm": 66}, "structure": {"cell": {"a": 3.686, "c": 7.526}, "sites": [["Ni", "2a", 0, 0, 0], ["Rh", "2b", 0, 0, 0.5], ["Rh", "2c", 0, 0.5, 0.25], ["Zn", "2d", 0, 0.5, 0.75]], "relaxed_in": "r²SCAN", "starting_structure": "a calculated one from the Alexandria database"}, "ground_state": {"method": "r²SCAN", "program": "dft", "energy_above_hull_meV_per_atom": 66, "magnetic_order": "none"}, "notes_on_the_results": {"notes": ["The free electrons' plasma energy is 3.63 eV (4.0 across c and 2.8 along c). The plasmon is given for light polarised across c, where the crystal conducts best. That polarisation's ε₁ first rises through zero at 8.94 eV, but with an ε₂ of 2.7 that is too damped to count as a plasmon. With such a loss a zero counts only if its width is under a fifth of its energy, and this one's width is more than that energy. That polarisation has no plasmon up to 24 eV. By axis, the lowest plasmons are: none under 8 eV across c and 5.96 eV (a zero at 0.29 eV is too damped) along c.", "Up to 8 eV, the mean ε₂ of the transitions between bands has a local peak of 4.3 at 6.4 eV. For light polarised across c, the ε₂ of the transitions between bands is already over 1 at 0.3 eV, the lowest energy that is looked at, so no onset is given.", "The absorption of a small sphere of it in water has no strong, clear peak between 0.5 and 5 eV, but rises to 96 μm² per μm³ by 5 eV. The sphere's plasmon needs ε₁ near −3.5 and a small ε₂.", "From 0.3 eV, the lowest energy that is looked at, to 1.58 eV, ε₁ is negative for one polarisation and positive for another, and that is the widest of several such stretches. But to count as hyperbolic it has to be larger in size than ε₂ in both, and no such range is 0.05 eV wide. Within that stretch it comes nearest at 1.14 eV, where ε is −24 + 56i across c and 18 + 39i along c.", "The remaining notes are on the crystal's structure and ground state.", "Another structure of this formula, one built by analogy with a form of FeRh₂Zn, in space group Fm-3m, lies 36 meV per atom below the crystal."]}, "run_times": {"this_property": ["r²SCAN single point with independent-particle optics (4 atoms, 1,152 k-points, 288-point k-mesh for the optics, 65 bands, k·p interpolation between the k-points): 34 s on 4 vCPUs (AMD EPYC)."]}}